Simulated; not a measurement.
{"formula": "BiMgInCl6", "space_group": "P-31c", "property": "spin–orbit splittings at the band edges", "method": {"name": "r²SCAN with spin–orbit coupling", "program": "dft", "known_error": "In our tests on 11 semiconductors with no atom heavier than tellurium, r²SCAN's split-off energies were typically 5% under the measured ones (in Carrier and Wei, arXiv:cond-mat/0403409), while its gaps are usually too narrow, and its spin splittings have had only one test against measurement (Sakano et al., arXiv:1205.3005)."}, "notes": ["The bands, and so the gap, were made self-consistent with spin–orbit coupling, with no atom moved.", "The crystal has an inversion, which with time reversal keeps every level twofold, so no band's spins are split.", "Coordinates of k are in the reciprocal axes of the conventional cell.", "The remaining notes are on the crystal's structure and ground state.", "Without spin–orbit coupling, the gap in r²SCAN+rVV10 of a compound of Pb, Bi or Po can be far wider than the real one, as it is in PbTe and Bi₂Te₃.", "With spin–orbit coupling a gap in r²SCAN+rVV10 is usually too narrow, so it needn't be nearer the real one than the gap without."], "structure": {"cell": {"a": 6.814, "c": 13.266}, "sites": [["Bi", "2c", "1/3", "2/3", 0.25], ["Mg", "2d", "2/3", "1/3", 0.25], ["In", "2b", 0, 0, 0], ["Cl", "12i", 0.0231, 0.3834, 0.638]], "relaxed_in": "r²SCAN+rVV10", "starting_structure": "a calculated one from the Alexandria database"}, "values": {"r²SCAN_gap_without_the_coupling_eV": 3.11, "r²SCAN_gap_with_the_coupling_eV": 2.14, "valence_top_at": "near k = (0.33, 0.33, 0.33)", "conduction_bottom_at": "Γ", "valence_spin_splitting_meV": 0, "valence_spin_splitting_coefficient_α_eV_Å": 0, "conduction_spin_splitting_meV": 0, "conduction_spin_splitting_coefficient_α_eV_Å": 0}, "ground_state": {"method": "r²SCAN+rVV10", "program": "dft", "energy_above_hull_meV_per_atom": 84, "magnetic_order": "none"}, "notes_on_the_results": {"notes": ["Without the coupling, neither edge is a threefold level that lies clear of the other bands, so no split-off energy is given."]}, "run_times": {"this_property": ["r²SCAN single point, 2 runs (18 atoms): 28 s (32 k-points) and 32 s (75 k-points) on 4 vCPUs (Intel Xeon).", "r²SCAN single point with band energies (18 atoms, 32 k-points, bands at 25 k-points): 8 s on 16 vCPUs (Intel Xeon).", "r²SCAN single point with band energies (18 atoms, 32 k-points, bands at 10 k-points): 18 s on 4 vCPUs (Intel Xeon).", "r²SCAN+SOC single point with band energies (18 atoms, 32 k-points, with a search for the band edges over many further k-points): 19 s on 16 vCPUs (Intel Xeon).", "Together these used 12 vCPU-minutes."]}}